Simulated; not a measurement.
{"formula": "K2MnBr4Cl2", "space_group": "C2/m", "property": "magnetic ordering temperature, exchange couplings and magnons", "method": {"name": "r²SCAN+U+rVV10 (U = 1.7 eV on Mn) fit to collinear orders' energies, with a classical Monte Carlo", "program": "The DFT code and UppASD 6.0.2", "known_error": "On oxides and fluorides with a U it was mostly too low, and came within a quarter of the measured ordering temperature for 7 of 9 in our first test but only 1 of 11 in a second, where it gave 0.1 to 2 times the measured one, and it was far too high for a ferromagnetic iodide."}, "notes": ["These values belong to the calculated collinear order, which may well not be the real one, and another order would have others.", "The couplings are from the energies of collinear orders, with the relaxed crystal held. 14 runs were made, in cells of up to 36 atoms. The k-meshes have 24 to 42 points.", "The Curie–Weiss temperature is much rougher than an ordering temperature, and can have the wrong sign where couplings compete.", "With the same couplings, quantum spins S would have mean-field and Curie–Weiss temperatures (S + 1)/S times as large as these classical ones.", "With a U the couplings and magnons may still be too strong. Classical spins order too low, which can hide that in the temperature.", "The remaining notes are on the crystal's structure and ground state.", "In our tests on five chlorides and bromides, the gap in r²SCAN with a U was up to 1.5 eV too narrow.", "r²SCAN+U+rVV10 can choose the wrong magnetic order, or give one to a crystal that really has none."], "caution": "Some of these results are doubtful; see the notes after them.", "values": {"neel_temperature_K": null}, "structure": {"cell": {"a": 12.07, "b": 7.119, "c": 7.27, "beta": 127.26}, "sites": [["K", "4i", 0.2483, 0, 0.7691], ["Mn", "2a", 0, 0, 0], ["Br", "8j", 0.0234, 0.2446, 0.2638], ["Cl", "4i", 0.2357, 0, 0.1958]], "relaxed_in": "r²SCAN+U+rVV10 (U = 1.7 eV on Mn)", "starting_structure": "a calculated one, made by putting other elements into a structure from the Materials Project or the Crystallography Open Database and relaxing it with the learned potential PET-OMat"}, "ground_state": {"method": "r²SCAN+U+rVV10", "program": "dft", "energy_above_hull_meV_per_atom": 60, "magnetic_order": "antiferromagnetic"}, "notes_on_the_results": {"notes": ["The fit is too poor for any of the figures below to be given as a value. Such a misfit comes from couplings of more than two spins, from orbitals that are filled differently in different orders, or from longer couplings than could be fitted.", "They are fitted to E = −Σ J e·e over pairs of unit vectors, so a positive J favours parallel spins. There are 4 couplings, out to 7.3 Å, which take in those of longer bonds. Of the couplings, 1 is too small to tell from none, and taken as none. The fit misses the energies by 0.38 meV per spin, where those energies span 4.7 meV per spin. The spins are Mn 3.0 μB, by the orders' net moments.", "The chief couplings in meV, each with the first atom's number of such neighbours and how their spins lie: Mn–Mn −0.29 (4 at 7.01 Å, half opposed), −1.64 (2 at 7.12 Å, opposed), −0.42 (2 at 7.27 Å, parallel).", "All of one atom's couplings add up to: Mn +2.44 meV. In such a sum each counts as positive where it favours this order. In the model, parallel spins lie 3.8 meV per spin above this order, with the structure held.", "Cooled in UppASD, the model ends in a spiral or canted state, 0.84 meV per spin below this order. That gain is 40.8% of the cooled state's energy. In that state the Mn–Mn pairs at 7.01 Å that are parallel in this order have a mean cosine of −0.81, and the Mn–Mn pairs at 7.27 Å that are parallel in this order have a mean cosine of −0.99.", "In a classical Monte Carlo (UppASD) the cooled state orders at 7.8 K, against 16 K in mean field. That state isn't the collinear order that was calculated. In one direction the order has next to no stiffness, so the Monte Carlo's figure depends much on the shape of the sample that was simulated, and isn't given as a value. The Curie–Weiss temperature is −20 K for these classical spins."]}, "run_times": {"this_property": ["r²SCAN+U+rVV10 single point, 14 runs (spin-polarised): from 6 s (18 atoms, 36 k-points) to 34 s (36 atoms, 24 k-points) on 16 vCPUs, summing to 2.9 min.", "UppASD, classical Heisenberg Monte Carlo temperature scan with the model's ground state (2 spins and 8 couplings per cell, supercells of some thousands of spins): 76 s on 16 vCPUs (AMD EPYC).", "Together these used 67 vCPU-minutes."]}}